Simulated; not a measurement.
{"formula": "BaIr2In2", "space_group": "I4/mmm", "property": "Bader charges", "method": {"name": "r²SCAN, with Bader's analysis of the density", "program": "our DFT code", "known_error": "In our tests on over 100 crystals, our DFT code's and VASP's mean charges of an element differed by 0.01 e in the median, and by about 0.3 e at most, in perchlorates, where our DFT code's match a calculation with all the electrons."}, "notes": ["A Bader charge is not an oxidation state: in a salt it's usually smaller, and in an alloy it also counts how the atoms share the space.", "Our own script averages the atoms' charges, and gives any maximum of the density on a bond between two like atoms of a non-metal or metalloid to those atoms.", "Electrons between the atoms, as in an electride, count as an atom's unless the density has a maximum there.", "The values leave out spin–orbit coupling."], "values": {"mean_charges_e": {"Ba": 1.3, "Ir": -1.13, "In": 0.48}, "mean_basin_volumes_Å3": {"Ba": 24.6, "Ir": 26.6, "In": 19.8}}, "structure": {"cell": {"a": 4.588, "c": 11.151}, "sites": [["Ba", "2a", 0, 0, 0], ["Ir", "4e", 0, 0, 0.3903], ["In", "4d", 0, 0.5, 0.25]], "relaxed_in": "r²SCAN", "starting_structure": "a calculated one from the Alexandria database"}, "ground_state": {"method": "r²SCAN", "program": "our DFT code", "energy_above_hull_meV_per_atom": 10, "magnetic_order": "none"}, "run_times": {"this_property": ["Our DFT code, r²SCAN single point with Bader charges (5 atoms, 864 k-points): 16 s on 4 vCPUs (AMD EPYC)."]}}